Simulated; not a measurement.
{"formula": "Ga8O5(BO4)(BO3)3", "space_group": "Cm", "property": "infrared spectrum", "method": {"name": "r²SCAN, from the harmonic vibrations at Γ and the Born charges", "program": "dft", "known_error": "In our tests of r²SCAN on 200 measured infrared and Raman lines of 41 crystals, half of the frequencies were within 1.6% and nine in ten within 7%, soft ones worst, but no intensity was compared with a measurement."}, "notes": ["By symmetry, the optical modes are 52A′ + 35A″, seen in both Raman and infrared spectra.", "Only a few kinds of bond are examined in naming a mode's motion, so it may also stretch others.", "The lines are at their harmonic, transverse frequencies. Stability away from Γ wasn't calculated. Intensities are areas, averaged over directions and for a mole of the formula as it's written. A relative one has the largest as 100. Brackets give the direction of the field that is absorbed. Only the main shares of the kinetic energy are given.", "The remaining notes are on the crystal's structure and ground state.", "The gap in r²SCAN is typically 20 to 30% too narrow, by our tests."], "caution": "The crystal's structure or ground state is in some doubt; see the notes after the results.", "structure": {"cell": {"a": 15.157, "b": 5.738, "c": 10.84, "beta": 134.01}, "sites": [["Ga", "2a", 0, 0, 0], ["Ga", "2a", 0.014, 0, 0.5555], ["Ga", "2a", 0.1478, 0, 0.4558], ["Ga", "2a", 0.8184, 0, 0.1646], ["Ga", "4b", 0.2423, 0.2491, 0.3237], ["Ga", "4b", 0.2455, 0.2474, 0.8314], ["B", "2a", 0.2048, 0, 0.0426], ["B", "2a", 0.4914, 0, 0.0368], ["B", "2a", 0.4916, 0, 0.5978], ["B", "2a", 0.7285, 0, 0.5608], ["O", "2a", 0.0735, 0, 0.9248], ["O", "2a", 0.127, 0, 0.245], ["O", "2a", 0.1935, 0, 0.6727], ["O", "2a", 0.2475, 0, 0.9548], ["O", "2a", 0.3659, 0, 0.478], ["O", "2a", 0.6141, 0, 0.1747], ["O", "2a", 0.7501, 0, 0.7058], ["O", "2a", 0.7858, 0, 0.9693], ["O", "2a", 0.8491, 0, 0.4249], ["O", "2a", 0.9879, 0, 0.3558], ["O", "4b", 0.0581, 0.2953, 0.66], ["O", "4b", 0.2178, 0.2927, 0.4862], ["O", "4b", 0.2584, 0.2127, 0.162], ["O", "4b", 0.4263, 0.2079, 0.9642]], "relaxed_in": "r²SCAN", "starting_structure": "a calculated one from the Materials Project"}, "values": {"infrared_active_lines": 87, "strongest_line_cm-1": 1316, "its_intensity_km_per_mol": 3122, "total_intensity_km_per_mol": 23818, "highest_polar_longitudinal_frequency_cm-1": 1393, "lines": [{"frequency_cm-1": 76, "symmetry": "A′ (⊥ b)", "relative_intensity": 0, "raman_active": true, "kinetic_energy": "O 51%, Ga 41%"}, {"frequency_cm-1": 104, "symmetry": "A″ (∥ b)", "relative_intensity": 0, "raman_active": true, "kinetic_energy": "Ga 72%, O 28%"}, {"frequency_cm-1": 118, "symmetry": "A′ (⊥ b)", "relative_intensity": 2, "raman_active": true, "kinetic_energy": "Ga 64%, O 35%"}, {"frequency_cm-1": 122, "symmetry": "A″ (∥ b)", "relative_intensity": 0, "raman_active": true, "kinetic_energy": "Ga 81%, O 18%"}, {"frequency_cm-1": 130, "symmetry": "A″ (∥ b)", "relative_intensity": 0, "raman_active": true, "kinetic_energy": "Ga 92%"}, {"frequency_cm-1": 140, "symmetry": "A′ (⊥ b)", "relative_intensity": 2, "raman_active": true, "kinetic_energy": "Ga 57%, O 41%"}, {"frequency_cm-1": 146, "symmetry": "A″ (∥ b)", "relative_intensity": 0, "raman_active": true, "kinetic_energy": "Ga 72%, O 25%"}, {"frequency_cm-1": 150, "symmetry": "A″ (∥ b)", "relative_intensity": 0, "raman_active": true, "kinetic_energy": "Ga 60%, O 34%"}, {"frequency_cm-1": 153, "symmetry": "A′ (⊥ b)", "relative_intensity": 0, "raman_active": true, "kinetic_energy": "Ga 61%, O 35%"}, {"frequency_cm-1": 159, "symmetry": "A″ (∥ b)", "relative_intensity": 0, "raman_active": true, "kinetic_energy": "Ga 69%, O 28%"}, {"frequency_cm-1": 162, "symmetry": "A′ (⊥ b)", "relative_intensity": 1, "raman_active": true, "kinetic_energy": "O 54%, Ga 43%"}, {"frequency_cm-1": 164, "symmetry": "A″ (∥ b)", "relative_intensity": 0, "raman_active": true, "kinetic_energy": "Ga 62%, O 38%"}, {"frequency_cm-1": 175, "symmetry": "A′ (⊥ b)", "relative_intensity": 0, "raman_active": true, "kinetic_energy": "Ga 71%, O 27%"}, {"frequency_cm-1": 181, "symmetry": "A″ (∥ b)", "relative_intensity": 0, "raman_active": true, "kinetic_energy": "Ga 68%, O 31%"}, {"frequency_cm-1": 195, "symmetry": "A′ (⊥ b)", "relative_intensity": 6, "raman_active": true, "kinetic_energy": "Ga 51%, O 46%"}, {"frequency_cm-1": 200, "symmetry": "A″ (∥ b)", "relative_intensity": 0, "raman_active": true, "kinetic_energy": "O 82%, Ga 17%"}, {"frequency_cm-1": 201, "symmetry": "A′ (⊥ b)", "relative_intensity": 4, "raman_active": true, "kinetic_energy": "O 48%, Ga 47%"}, {"frequency_cm-1": 213, "symmetry": "A″ (∥ b)", "relative_intensity": 0, "raman_active": true, "kinetic_energy": "Ga 77%, O 18%"}, {"frequency_cm-1": 220, "symmetry": "A″ (∥ b)", "relative_intensity": 0, "raman_active": true, "kinetic_energy": "O 51%, Ga 47%"}, {"frequency_cm-1": 222, "symmetry": "A′ (⊥ b)", "relative_intensity": 2, "raman_active": true, "kinetic_energy": "Ga 66%, O 32%"}, {"frequency_cm-1": 232, "symmetry": "A′ (⊥ b)", "relative_intensity": 2, "raman_active": true, "kinetic_energy": "O 54%, Ga 38%"}, {"frequency_cm-1": 240, "symmetry": "A″ (∥ b)", "relative_intensity": 0, "raman_active": true, "kinetic_energy": "O 74%, Ga 25%", "motion": "turns BO₃ groups"}, {"frequency_cm-1": 244, "symmetry": "A′ (⊥ b)", "relative_intensity": 4, "raman_active": true, "kinetic_energy": "O 60%, Ga 29%"}, {"frequency_cm-1": 245, "symmetry": "A′ (⊥ b)", "relative_intensity": 1, "raman_active": true, "kinetic_energy": "Ga 58%, O 38%"}, {"frequency_cm-1": 258, "symmetry": "A″ (∥ b)", "relative_intensity": 0, "raman_active": true, "kinetic_energy": "O 94%", "motion": "turns BO₃ groups"}, {"frequency_cm-1": 272, "symmetry": "A′ (⊥ b)", "relative_intensity": 11, "raman_active": true, "kinetic_energy": "O 48%, Ga 45%"}, {"frequency_cm-1": 280, "symmetry": "A″ (∥ b)", "relative_intensity": 2, "raman_active": true, "kinetic_energy": "O 68%, Ga 31%"}, {"frequency_cm-1": 284, "symmetry": "A′ (⊥ b)", "relative_intensity": 6, "raman_active": true, "kinetic_energy": "O 50%, Ga 47%"}, {"frequency_cm-1": 290, "symmetry": "A′ (⊥ b)", "relative_intensity": 6, "raman_active": true, "kinetic_energy": "O 59%, Ga 38%"}, {"frequency_cm-1": 296, "symmetry": "A′ (⊥ b)", "relative_intensity": 7, "raman_active": true, "kinetic_energy": "O 63%, Ga 28%"}, {"frequency_cm-1": 297, "symmetry": "A′ (⊥ b)", "relative_intensity": 7, "raman_active": true, "kinetic_energy": "Ga 71%, O 27%"}, {"frequency_cm-1": 323, "symmetry": "A′ (⊥ b)", "relative_intensity": 12, "raman_active": true, "kinetic_energy": "O 66%, Ga 26%"}, {"frequency_cm-1": 330, "symmetry": "A′ (⊥ b)", "relative_intensity": 12, "raman_active": true, "kinetic_energy": "O 56%, Ga 43%"}, {"frequency_cm-1": 348, "symmetry": "A′ (⊥ b)", "relative_intensity": 3, "raman_active": true, "kinetic_energy": "O 74%, Ga 21%"}, {"frequency_cm-1": 350, "symmetry": "A″ (∥ b)", "relative_intensity": 24, "raman_active": true, "kinetic_energy": "O 77%, Ga 20%"}, {"frequency_cm-1": 353, "symmetry": "A″ (∥ b)", "relative_intensity": 0, "raman_active": true, "kinetic_energy": "O 80%, Ga 16%"}, {"frequency_cm-1": 358, "symmetry": "A′ (⊥ b)", "relative_intensity": 17, "raman_active": true, "kinetic_energy": "O 68%, Ga 23%"}, {"frequency_cm-1": 375, "symmetry": "A′ (⊥ b)", "relative_intensity": 7, "raman_active": true, "kinetic_energy": "O 62%, Ga 32%"}, {"frequency_cm-1": 376, "symmetry": "A″ (∥ b)", "relative_intensity": 16, "raman_active": true, "kinetic_energy": "O 86%", "motion": "stretches Ga–O"}, {"frequency_cm-1": 386, "symmetry": "A′ (⊥ b)", "relative_intensity": 4, "raman_active": true, "kinetic_energy": "Ga 82%, O 17%"}, {"frequency_cm-1": 395, "symmetry": "A″ (∥ b)", "relative_intensity": 5, "raman_active": true, "kinetic_energy": "O 84%", "motion": "stretches Ga–O"}, {"frequency_cm-1": 400, "symmetry": "A′ (⊥ b)", "relative_intensity": 12, "raman_active": true, "kinetic_energy": "O 68%, B 17%", "motion": "shifts BO₃ groups"}, {"frequency_cm-1": 409, "symmetry": "A′ (⊥ b)", "relative_intensity": 4, "raman_active": true, "kinetic_energy": "Ga 71%, O 26%"}, {"frequency_cm-1": 438, "symmetry": "A′ (⊥ b)", "relative_intensity": 4, "raman_active": true, "kinetic_energy": "O 87%", "motion": "stretches Ga–O"}, {"frequency_cm-1": 474, "symmetry": "A″ (∥ b)", "relative_intensity": 2, "raman_active": true, "kinetic_energy": "O 89%", "motion": "stretches Ga–O"}, {"frequency_cm-1": 474, "symmetry": "A′ (⊥ b)", "relative_intensity": 24, "raman_active": true, "kinetic_energy": "O 74%, Ga 21%", "motion": "stretches Ga–O"}, {"frequency_cm-1": 494, "symmetry": "A′ (⊥ b)", "relative_intensity": 0, "raman_active": true, "kinetic_energy": "O 85%", "motion": "stretches Ga–O"}, {"frequency_cm-1": 497, "symmetry": "A″ (∥ b)", "relative_intensity": 15, "raman_active": true, "kinetic_energy": "O 88%", "motion": "stretches Ga–O"}, {"frequency_cm-1": 512, "symmetry": "A″ (∥ b)", "relative_intensity": 4, "raman_active": true, "kinetic_energy": "O 88%", "motion": "stretches Ga–O"}, {"frequency_cm-1": 516, "symmetry": "A′ (⊥ b)", "relative_intensity": 5, "raman_active": true, "kinetic_energy": "O 88%", "motion": "stretches Ga–O"}, {"frequency_cm-1": 522, "symmetry": "A″ (∥ b)", "relative_intensity": 2, "raman_active": true, "kinetic_energy": "O 79%, Ga 16%", "motion": "stretches Ga–O"}, {"frequency_cm-1": 526, "symmetry": "A″ (∥ b)", "relative_intensity": 18, "raman_active": true, "kinetic_energy": "O 80%, Ga 16%", "motion": "stretches Ga–O"}, {"frequency_cm-1": 550, "symmetry": "A″ (∥ b)", "relative_intensity": 0, "raman_active": true, "kinetic_energy": "O 88%", "motion": "stretches Ga–O"}, {"frequency_cm-1": 562, "symmetry": "A′ (⊥ b)", "relative_intensity": 10, "raman_active": true, "kinetic_energy": "O 90%", "motion": "stretches Ga–O"}, {"frequency_cm-1": 572, "symmetry": "A″ (∥ b)", "relative_intensity": 0, "raman_active": true, "kinetic_energy": "O 84%", "motion": "stretches Ga–O"}, {"frequency_cm-1": 610, "symmetry": "A″ (∥ b)", "relative_intensity": 23, "raman_active": true, "kinetic_energy": "O 87%", "motion": "stretches Ga–O"}, {"frequency_cm-1": 612, "symmetry": "A′ (⊥ b)", "relative_intensity": 15, "raman_active": true, "kinetic_energy": "O 92%", "motion": "stretches Ga–O"}, {"frequency_cm-1": 619, "symmetry": "A′ (⊥ b)", "relative_intensity": 1, "raman_active": true, "kinetic_energy": "O 88%", "motion": "stretches Ga–O"}, {"frequency_cm-1": 642, "symmetry": "A″ (∥ b)", "relative_intensity": 14, "raman_active": true, "kinetic_energy": "O 82%", "motion": "stretches Ga–O"}, {"frequency_cm-1": 656, "symmetry": "A′ (⊥ b)", "relative_intensity": 0, "raman_active": true, "kinetic_energy": "B 50%, O 48%", "motion": "bends BO₃ groups"}, {"frequency_cm-1": 657, "symmetry": "A″ (∥ b)", "relative_intensity": 7, "raman_active": true, "kinetic_energy": "O 87%", "motion": "stretches Ga–O"}, {"frequency_cm-1": 667, "symmetry": "A′ (⊥ b)", "relative_intensity": 3, "raman_active": true, "kinetic_energy": "B 54%, O 45%", "motion": "bends BO₃ groups"}, {"frequency_cm-1": 673, "symmetry": "A′ (⊥ b)", "relative_intensity": 3, "raman_active": true, "kinetic_energy": "B 57%, O 42%", "motion": "bends BO₃ groups"}, {"frequency_cm-1": 673, "symmetry": "A″ (∥ b)", "relative_intensity": 2, "raman_active": true, "kinetic_energy": "O 93%", "motion": "bends BO₃ groups"}, {"frequency_cm-1": 681, "symmetry": "A″ (∥ b)", "relative_intensity": 0, "raman_active": true, "kinetic_energy": "O 91%", "motion": "bends BO₃ groups"}, {"frequency_cm-1": 702, "symmetry": "A′ (⊥ b)", "relative_intensity": 2, "raman_active": true, "kinetic_energy": "O 79%", "motion": "bends BO₄ groups"}, {"frequency_cm-1": 704, "symmetry": "A″ (∥ b)", "relative_intensity": 0, "raman_active": true, "kinetic_energy": "O 96%", "motion": "stretches Ga–O"}, {"frequency_cm-1": 712, "symmetry": "A′ (⊥ b)", "relative_intensity": 20, "raman_active": true, "kinetic_energy": "O 65%, B 32%", "motion": "bends BO₃ groups"}, {"frequency_cm-1": 727, "symmetry": "A′ (⊥ b)", "relative_intensity": 8, "raman_active": true, "kinetic_energy": "O 75%, B 24%", "motion": "bends BO₃ groups"}, {"frequency_cm-1": 728, "symmetry": "A′ (⊥ b)", "relative_intensity": 3, "raman_active": true, "kinetic_energy": "O 73%, B 25%", "motion": "bends BO₃ groups"}, {"frequency_cm-1": 745, "symmetry": "A′ (⊥ b)", "relative_intensity": 4, "raman_active": true, "kinetic_energy": "O 94%", "motion": "bends BO₄ groups"}, {"frequency_cm-1": 768, "symmetry": "A″ (∥ b)", "relative_intensity": 19, "raman_active": true, "kinetic_energy": "B 61%, O 37%"}, {"frequency_cm-1": 783, "symmetry": "A′ (⊥ b)", "relative_intensity": 9, "raman_active": true, "kinetic_energy": "O 89%", "motion": "stretches Ga–O"}, {"frequency_cm-1": 801, "symmetry": "A′ (⊥ b)", "relative_intensity": 7, "raman_active": true, "kinetic_energy": "O 86%", "motion": "stretches Ga–O"}, {"frequency_cm-1": 819, "symmetry": "A′ (⊥ b)", "relative_intensity": 0, "raman_active": true, "kinetic_energy": "O 86%", "motion": "stretches Ga–O"}, {"frequency_cm-1": 847, "symmetry": "A′ (⊥ b)", "relative_intensity": 13, "raman_active": true, "kinetic_energy": "O 77%, B 20%", "motion": "stretches B–O"}, {"frequency_cm-1": 934, "symmetry": "A′ (⊥ b)", "relative_intensity": 21, "raman_active": true, "kinetic_energy": "O 53%, B 45%", "motion": "stretches B–O antisymmetrically"}, {"frequency_cm-1": 971, "symmetry": "A′ (⊥ b)", "relative_intensity": 0, "raman_active": true, "kinetic_energy": "O 98%", "motion": "stretches B–O symmetrically"}, {"frequency_cm-1": 994, "symmetry": "A′ (⊥ b)", "relative_intensity": 0, "raman_active": true, "kinetic_energy": "O 99%", "motion": "stretches B–O symmetrically"}, {"frequency_cm-1": 1003, "symmetry": "A′ (⊥ b)", "relative_intensity": 1, "raman_active": true, "kinetic_energy": "O 97%", "motion": "stretches B–O symmetrically"}, {"frequency_cm-1": 1030, "symmetry": "A′ (⊥ b)", "relative_intensity": 30, "raman_active": true, "kinetic_energy": "B 64%, O 36%", "motion": "stretches B–O antisymmetrically"}, {"frequency_cm-1": 1208, "symmetry": "A″ (∥ b)", "relative_intensity": 54, "raman_active": true, "kinetic_energy": "B 75%, O 25%", "motion": "stretches B–O antisymmetrically"}, {"frequency_cm-1": 1235, "symmetry": "A″ (∥ b)", "relative_intensity": 37, "raman_active": true, "kinetic_energy": "B 73%, O 26%", "motion": "stretches B–O antisymmetrically"}, {"frequency_cm-1": 1245, "symmetry": "A″ (∥ b)", "relative_intensity": 51, "raman_active": true, "kinetic_energy": "B 74%, O 26%", "motion": "stretches B–O antisymmetrically"}, {"frequency_cm-1": 1282, "symmetry": "A′ (⊥ b)", "relative_intensity": 35, "raman_active": true, "kinetic_energy": "B 73%, O 27%", "motion": "stretches B–O antisymmetrically"}, {"frequency_cm-1": 1316, "symmetry": "A′ (⊥ b)", "relative_intensity": 100, "raman_active": true, "kinetic_energy": "B 73%, O 27%", "motion": "stretches B–O antisymmetrically"}, {"frequency_cm-1": 1380, "symmetry": "A′ (⊥ b)", "relative_intensity": 10, "raman_active": true, "kinetic_energy": "B 70%, O 30%", "motion": "stretches B–O antisymmetrically"}]}, "ground_state": {"method": "r²SCAN", "program": "dft", "energy_above_hull_meV_per_atom": 31, "magnetic_order": "none"}, "notes_on_the_results": {"notes": ["The Born charges, as means over directions and each element's atoms, are 3.07 for Ga, 2.35 for B and −1.89 for O. A line's dipole needn't follow from the mean Born charges, since their principal values run from 2.49 to 3.69 for Ga, from 0.57 to 3.20 for B and from −3.00 to −0.82 for O.", "The remaining notes are on the crystal's structure and ground state.", "Learned potentials relaxed some other structures of this formula and put them higher, and DFT didn't calculate them, so one may still be lower."]}, "run_times": {"this_property": ["r²SCAN DFPT Γ-point phonons, permittivity and Born charges with their ground state (30 atoms, 36 k-points, further k-points of its own for the field's response): 1.7 min on 16 vCPUs (AMD EPYC)."]}}